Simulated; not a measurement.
{"title": "SiH₂(g) + NH₂* → NH(SiH₃)*, at a surface In atom on otherwise H-covered InN(0001)", "sort": "insertion in a surface bond", "process": "epitaxy on InN from the vapour, or its doping, pretreatment or contamination", "equation": "SiH₂(g) + NH₂* → NH(SiH₃)*", "surface": "H-covered InN(0001): the face that ends in In. Three top atoms in four bear H, except at the reacting site. The site is two neighbouring top atoms (In and In), of which the first bears NH₂ and the second H. The step takes place at the first of those two atoms. In the equation, * marks a group on the surface.", "molecules": ["silylene"], "series": [{"series": "insertion in a surface bond, as the crystal changes (reaction: SiH₂(g) + NH₂* → NH(SiH₃)*; face: (0001); cover of the other sites: H; other atom's group: H)", "what_changes": "the crystal", "here": "InN, at a surface In atom, with one top atom in four uncovered"}, {"series": "insertion in a surface bond, as the reaction changes (crystal: InN; face: (0001); cover of the other sites: H; other atom's group: H; at a surface In atom, with one top atom in four uncovered)", "what_changes": "the reaction", "here": "SiH₂(g) + NH₂* → NH(SiH₃)*"}], "method": {"slab": "The slab has 8 atomic layers, and was built at the bulk's r²SCAN+rVV10 lattice constants. Its lowest two layers are held, as is the underside's ending of H on three dangling bonds in four and BF₃ on the fourth. The top's reconstruction and cover were chosen, and weren't tested against others. For this record DFT relaxed all but the 45 held atoms of the slab's 128 (In₄₈B₃N₄₉H₁₉F₉), in a periodic cell of 12.25 by 12.25 Å at 120° (1.30 nm²) that is 27.5 Å high.", "dft": "Plane-wave PAW DFT in our DFT code, with a cutoff of 570 eV (around which the plane waves fade out), a 2×2 mesh of k-points shifted from Γ by 0.5 and 0.5 of a step, Gaussian smearing of 0.02 eV and a dipole correction. Each gas is one molecule in a box, at the same cutoff. Structures were converged on r²SCAN+rVV10's own forces, to 0.03 eV/Å unless a doubt says otherwise, by our optimiser, in which a learned potential only chooses the next point. Each energy is then a single point with a search for lower electronic states, magnetic ones included. The values in HSE06-D3(BJ), rev-vdW-DF2 and RPBE are such single points on r²SCAN+rVV10's structures, and not those methods' own minima or saddles. RPBE has no dispersion term, so can put a state that dispersion binds, as it does a large adsorbed molecule, far too high.", "search": "Paths were searched with the potential PET-MAD (PET-MAD-S 1.6, learned from r²SCAN without spin), with D3(BJ) added. From 2 choices of reacting atoms it relaxed 112 poses with the bonds half made, tried to climb from 22 of them to saddles, and drove the bonds from 26 other starts, and found 3 paths, repeats included. One of the lowest paths was then tried in DFT. Each saddle has a negative curvature in DFT, and was followed down on both sides. A lower path, or another reaction altogether, may exist. Any barrier between the gas and the path's start wasn't searched for in DFT.", "zero_point_terms": "They are harmonic, from the vibrations of 8 atoms at and around the reacting bonds, with all the others held. Each is for r²SCAN+rVV10's own states, and needn't suit a method whose value is between others.", "warnings": "The optimiser's points go through the program's interface for dynamics, which can warn of a trajectory's energy whenever the search jumps to an unrelated structure. A real change of electronic state at a given structure shows against its single point, and is then listed as a doubt."}, "known_errors": ["This sort of step hasn't been checked against measurements. Where 17 of our saddles' energies from the gas were set against experiments, mostly for small molecules on silicon and metals, r²SCAN+rVV10 was off by 0.38 eV on average (70% of their mean size), and too low in 16. On the same structures the error was 0.30 eV (55%) in rev-vdW-DF2, 0.28 eV (51%) in RPBE.", "In 94 random steps of this kind, a second search with two to four times the tries found a path more than 0.1 eV lower, or one with no barrier, in 6, where barriers averaged 1.0 eV. Six slower ones hadn't ended, and neither search can find a mechanism that wasn't among its routes.", "On our structures, mostly of non-metals, VASP's single points repeated 133 of r²SCAN+rVV10's barriers to 0.008 eV on average (1% of their mean size), and 159 reaction energies to 0.012 eV (1%). A finer k-mesh moved such values by under 0.01 eV on average (under 1%), and by 0.17 eV at most.", "Energies are electronic ones, extrapolated to no smearing, with no zero-point, thermal or entropy terms and no spin–orbit coupling. They hold for this slab and coverage, and the slab's size wasn't varied for this case."], "doubts": ["Some of these results are doubtful; see the notes after them."], "reacting_bonds": {"site_and_mechanism": "the Si atom enters the N–H bond", "bonds_to_form": ["Si129–N126", "Si129–H128"], "bonds_to_break": ["N126–H128"]}, "outcome": "One saddle was found on the path.", "values": [{"quantity": "barrier", "definition": "The energy of the saddle less that of the adsorbed complex. The path itself starts 1.24 eV above the latter, and no barrier between those two was calculated.", "eV": {"r²SCAN+rVV10": 3.34, "HSE06-D3(BJ)": 3.53, "rev-vdW-DF2": 3.15, "RPBE": 3.15}, "agreement": "The slab's 3 methods with dispersion span 0.38 eV, or 11% of r²SCAN+rVV10's value.", "zero_point_term_to_add_eV": {"r²SCAN+rVV10": -0.24}}, {"quantity": "saddle's energy from the gas", "definition": "The energy of the saddle less that of the reactants apart. It's negative where the saddle lies below the gas's level.", "eV": {"r²SCAN+rVV10": -0.49, "HSE06-D3(BJ)": -0.42, "rev-vdW-DF2": -0.37, "RPBE": 0.07}, "agreement": "The slab's 3 methods with dispersion agree on the sign, and span 0.12 eV, or 24% of r²SCAN+rVV10's value. RPBE, without dispersion, has the opposite sign to r²SCAN+rVV10.", "zero_point_term_to_add_eV": {"r²SCAN+rVV10": -0.05}}, {"quantity": "reverse barrier", "definition": "The energy of the saddle less that of the path's end.", "eV": {"r²SCAN+rVV10": 2.58, "HSE06-D3(BJ)": 2.67, "rev-vdW-DF2": 2.39, "RPBE": 2.42}, "agreement": "The slab's 3 methods with dispersion span 0.28 eV, or 11% of r²SCAN+rVV10's value.", "zero_point_term_to_add_eV": {"r²SCAN+rVV10": -0.1}}, {"quantity": "adsorption energy", "definition": "The energy of the adsorbed complex less that of the reactants apart. It's negative where the gas binds. In that state N126–Si129 formed already, though none of the step's bonds has parted. The value includes a change of the surface's own, in which In6–N126 parted. Only places near the reacting sites were searched.", "eV": {"r²SCAN+rVV10": -3.83, "HSE06-D3(BJ)": -3.95, "rev-vdW-DF2": -3.51, "RPBE": -3.08}, "agreement": "The slab's 3 methods with dispersion agree on the sign, and span 0.44 eV, or 11% of r²SCAN+rVV10's value. RPBE, without dispersion, has the same sign as r²SCAN+rVV10.", "zero_point_term_to_add_eV": {"r²SCAN+rVV10": 0.2}}, {"quantity": "reaction energy", "definition": "The energy of the path's end less that of the reactants apart. It's negative where the step releases energy. The product is the minimum in which this path ends, and may not be the lowest.", "eV": {"r²SCAN+rVV10": -3.07, "HSE06-D3(BJ)": -3.08, "rev-vdW-DF2": -2.76, "RPBE": -2.35}, "agreement": "The slab's 3 methods with dispersion agree on the sign, and span 0.32 eV, or 10% of r²SCAN+rVV10's value. RPBE, without dispersion, has the same sign as r²SCAN+rVV10.", "zero_point_term_to_add_eV": {"r²SCAN+rVV10": 0.06}}], "rate_constants": {"about": "log₁₀ of rates in s⁻¹ over one saddle at one site, by harmonic transition-state theory. Each takes its method's energies, and r²SCAN+rVV10's quantum vibrations of the atoms that the zero-point terms cover, with those under 50 cm⁻¹ raised to that. The spread is that of the methods with dispersion. It isn't the whole error, since tunnelling, other paths, anharmonic motion and the other atoms' entropy are left out. None is given where a barrier is too low for the theory, or from a molecule that the method binds by under 3kT. They haven't been checked against measurements, and aren't rates of growth or etching.", "tables": [{"of": "From the adsorbed complex over the saddle. The molecule can desorb instead, so this doesn't rank gases by how readily they react.", "rates": [{"celsius": 400, "log10_per_second": {"r²SCAN+rVV10": -9.5, "HSE06-D3(BJ)": -10.9, "rev-vdW-DF2": -8.0, "RPBE": -8.0}, "spread_in_decades": 2.9}, {"celsius": 550, "log10_per_second": {"r²SCAN+rVV10": -5.2, "HSE06-D3(BJ)": -6.4, "rev-vdW-DF2": -4.0, "RPBE": -4.0}, "spread_in_decades": 2.4}, {"celsius": 700, "log10_per_second": {"r²SCAN+rVV10": -2.2, "HSE06-D3(BJ)": -3.2, "rev-vdW-DF2": -1.1, "RPBE": -1.2}, "spread_in_decades": 2.1}]}, {"of": "Backwards from the path's end over the saddle.", "rates": [{"celsius": 400, "log10_per_second": {"r²SCAN+rVV10": -5.2, "HSE06-D3(BJ)": -5.8, "rev-vdW-DF2": -3.7, "RPBE": -4.0}, "spread_in_decades": 2.1}, {"celsius": 550, "log10_per_second": {"r²SCAN+rVV10": -1.7, "HSE06-D3(BJ)": -2.2, "rev-vdW-DF2": -0.5, "RPBE": -0.7}, "spread_in_decades": 1.7}, {"celsius": 700, "log10_per_second": {"r²SCAN+rVV10": 0.7, "HSE06-D3(BJ)": 0.2, "rev-vdW-DF2": 1.7, "RPBE": 1.5}, "spread_in_decades": 1.5}]}]}, "states": {"about": "All of these are r²SCAN+rVV10's, unless a key names another method. An atom's number is its place in the cell, and a bonded neighbour is any atom within about 1.3 times the sum of the covalent radii, which at a saddle can be a mere contact. Energies count from the surface before the step, with any arriving gas far away. An imaginary wavenumber is from DFT's curvature along a direction that the optimiser's model gave, so its size is a lower limit. Stiff vibrations are the harmonic ones above 1300 cm⁻¹, of the atoms around the reacting bonds alone. A slab's gap and edges are those of the whole thin slab at its k-points, surface states and underside included, so they aren't the material's own. Those points omit Γ, so they can overstate even the slab's gap, and serve only to compare states. Where a molecule has no bound empty level, its LUMO is a state of its box. The dipole is the whole cell's, and is positive where its positive end is on top.", "in_order": [{"state": "the surface before the step", "is": "a minimum", "lengths_Å": {"N126–H128": 1.02}, "stiff_vibrations_per_cm": [1537, 3422, 3519], "bonded_neighbours_Å": {"N126": "H128 1.02, H127 1.02, In6 2.28, In1 2.28", "H128": "N126 1.02"}, "bader_charges_e": {"N126": -1.27, "H128": 0.39}, "gap_eV": {"r²SCAN+rVV10": 1.36, "HSE06-D3(BJ)": 1.98}, "band_edges_from_the_vacuum_eV": {"r²SCAN+rVV10": {"highest_filled": -6.23, "lowest_empty": -4.87}, "HSE06-D3(BJ)": {"highest_filled": -6.67, "lowest_empty": -4.68}}, "dipole_e_Å": 1.06}, {"state": "the arriving gas", "is": "a molecule of SiH₂", "stiff_vibrations_per_cm": [2038, 2045], "bonded_neighbours_Å": {"Si129": "H130 1.52, H131 1.52"}, "bader_charges_e": {"Si129": 1.38}, "homo_lumo_gap_eV": {"r²SCAN+rVV10": 2.58, "HSE06-D3(BJ)": 3.01}}, {"state": "the adsorbed complex", "is": "a minimum off the path, the lowest that was found with the gas whole, which may lie at another site", "energy_eV": -3.83, "lengths_Å": {"Si129–N126": 1.85, "Si129–In6": 2.62}, "stiff_vibrations_per_cm": [1554, 2216, 2228, 3437, 3513], "bonded_neighbours_Å": {"In6": "N17 2.19, N20 2.19, N16 2.20, Si129 2.62", "N126": "H127 1.02, H128 1.02, Si129 1.85, In1 2.31", "Si129": "H131 1.48, H130 1.48, N126 1.85, In6 2.62"}, "bader_charges_e": {"In6": 1.22, "N126": -1.5, "Si129": 1.97, "sum over the atoms from the gas": 0.6}, "gap_eV": {"r²SCAN+rVV10": 1.38, "HSE06-D3(BJ)": 2.0}, "dipole_e_Å": 1.19, "other_bonds_since_the_reactants": "In6–Si129 formed, and In6–N126 parted"}, {"state": "the path's start", "is": "a minimum", "energy_eV": -2.6, "lengths_Å": {"Si129–N126": 1.92, "Si129–H128": 2.39, "N126–H128": 1.02}, "other_bonds_since_the_reactants": "In1–Si129 formed, and In1–N126 parted"}, {"state": "the saddle", "is": "a saddle", "energy_eV": -0.49, "lengths_Å": {"Si129–N126": 1.82, "Si129–H128": 1.58, "N126–H128": 1.47}, "angles_deg": {"H128–N126–Si129": 56, "N126–H128–Si129": 73}, "imaginary_wavenumber_per_cm": 1526, "stiff_vibrations_per_cm": [1761, 1936, 2129, 3446], "bonded_neighbours_Å": {"N126": "H127 1.02, Si129 1.82, In6 2.15", "H128": "Si129 1.58", "Si129": "H131 1.50, H130 1.57, H128 1.58, N126 1.82"}, "bader_charges_e": {"N126": -1.52, "H128": -0.09, "Si129": 2.09, "sum over the atoms from the gas": 0.76}, "gap_eV": {"r²SCAN+rVV10": 0.37, "HSE06-D3(BJ)": 0.86}, "dipole_e_Å": 0.94, "other_bonds_since_the_reactants": "In1–H130 formed, and In1–N126 parted"}, {"state": "the path's end", "is": "a minimum", "energy_eV": -3.07, "lengths_Å": {"Si129–N126": 1.69, "Si129–H128": 1.48, "N126–H128": 2.69}, "stiff_vibrations_per_cm": [1744, 2230, 2251, 3513], "bonded_neighbours_Å": {"N126": "H127 1.02, Si129 1.69, In6 2.11", "H128": "Si129 1.48", "Si129": "H128 1.48, H131 1.48, H130 1.59, N126 1.69"}, "bader_charges_e": {"N126": -1.76, "H128": -0.68, "Si129": 2.88, "sum over the atoms from the gas": 1.53}, "gap_eV": {"r²SCAN+rVV10": 1.37, "HSE06-D3(BJ)": 1.99}, "dipole_e_Å": 0.96, "other_bonds_since_the_reactants": "In1–H130 formed, and In1–N126 parted"}]}, "structures": {"about": "Positions in Å of the reacting groups and the atoms that hold them, with the vacuum along +z. The slab is periodic in its plane, so two bonded atoms may be printed a cell apart. The minima and saddles are r²SCAN+rVV10's.", "the path's start": "In1 4.09 0.03 17.25; In6 4.08 3.46 17.18; N126 4.11 2.83 19.36; H127 4.91 3.29 19.78; H128 3.30 3.28 19.79; Si129 4.13 1.04 20.05; H130 3.01 0.47 19.15; H131 5.22 0.43 19.14", "the saddle": "In1 4.08 0.01 17.11; In6 4.09 3.50 17.24; N126 4.27 3.10 19.35; H127 5.01 3.66 19.77; H128 3.28 2.82 20.40; Si129 4.11 1.50 20.18; H130 3.68 0.47 19.06; H131 5.44 0.94 20.58", "the path's end": "In1 4.09 0.02 17.09; In6 4.07 3.51 17.27; N126 4.29 3.19 19.34; H127 5.11 3.70 19.67; H128 2.78 1.46 20.73; Si129 4.10 1.71 20.13; H130 4.13 0.52 19.08; H131 5.20 1.35 21.06"}, "notes_on_the_results": {"doubts": ["As relaxed, the surface differs from the surface as it was built and described: it has gained 1 In–N bond.", "The path's start lies 1.24 eV above the adsorbed complex. No path up to it was converged, so a higher saddle may lie there. Or a much easier way may start from that complex.", "The single point of the arriving gas has a force of 0.24 eV/Å, where the run that made its structure had 0.00."]}, "run_times": ["relaxations with the learned potential PET-MAD and D3(BJ) (128 atoms): 89 s on 8 vCPUs (Intel Xeon).", "search for the step's paths with the learned potential PET-MAD and D3(BJ) (131 atoms): 4,706 s on 16 vCPUs (Intel Xeon).", "r²SCAN+rVV10 relaxation in our DFT code, with the learned potential PET-MAD choosing the steps, 3 runs (128 to 131 atoms): 119 to 178 s each on 16 vCPUs (AMD EPYC, Intel Xeon, Intel Xeon 6975P-C).", "r²SCAN+rVV10 single point in our DFT code, with a search for lower electronic states, 6 runs (128 to 131 atoms): 228 to 915 s each on 16 vCPUs (AMD EPYC, Intel Xeon).", "r²SCAN+rVV10 relaxation of a molecule in our DFT code, with the learned potential PET-MAD choosing the steps (3 atoms): 29 s on 8 vCPUs (AMD EPYC 9755).", "r²SCAN+rVV10 single point of a molecule in our DFT code, with a search for lower electronic states (3 atoms): 154 s on 8 vCPUs (AMD EPYC 9755).", "r²SCAN+rVV10 search for saddles and their ends in our DFT code, with the learned potential PET-MAD choosing the steps (131 atoms): 1,817 s on 16 vCPUs (Intel Xeon).", "rev-vdW-DF2 single point of a molecule in our DFT code, with a search for lower electronic states (3 atoms): 27 s on 8 vCPUs (Intel Xeon).", "RPBE single point of a molecule in our DFT code, with a search for lower electronic states (3 atoms): 15 s on 8 vCPUs (Intel Xeon).", "HSE06-D3(BJ) single point of a molecule in our DFT code, with a search for lower electronic states (3 atoms): 26 s on 8 vCPUs (Intel Xeon).", "rev-vdW-DF2 single point in our DFT code, with a search for lower electronic states (128 atoms): 276 s on 16 vCPUs (Intel Xeon).", "RPBE single point in our DFT code, with a search for lower electronic states (128 atoms): 93 s on 16 vCPUs (AMD EPYC).", "HSE06-D3(BJ) single point in our DFT code, with a search for lower electronic states (128 atoms): 32 s on one H100.", "rev-vdW-DF2 single points on 3 structures in our DFT code, with a search for lower electronic states (131 atoms): 525 s on 16 vCPUs (AMD EPYC).", "RPBE single points on 3 structures in our DFT code, with a search for lower electronic states (131 atoms): 524 s on 16 vCPUs (AMD EPYC).", "HSE06-D3(BJ) single points on 3 structures in our DFT code, with a search for lower electronic states (131 atoms): 90 s on one H100.", "r²SCAN+rVV10 force constants by finite differences in our DFT code, 4 runs (128 to 131 atoms): 779 to 2,557 s each on 16 vCPUs (AMD EPYC, AMD EPYC 9755, Intel Xeon).", "r²SCAN+rVV10 force constants by finite differences in our DFT code (3 atoms): 63 s on 8 vCPUs (Intel Xeon)."]}